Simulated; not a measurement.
{"step": "BCl* → B* + Cl*", "face": "Cu(111)", "about": "Part of a network of reactions for the thermal atomic layer deposition of Cu on itself. The slab was cut from the crystal at rev-vdW-DF2's lattice (a = 3.608 Å), and is 6.2 Å thick, with its lowest 50% of atoms held. In rev-vdW-DF2's tests of this slab with Cl, CO and an adatom, a finer k-mesh than the energies' moved an energy of adsorption by up to 0.02 eV (1.4%), a wider cell (where the site was the same) by 0.03 eV (2.2%), and more held layers by 0.04 eV (3.0%), where the percentages are of those energies' mean size.", "method": "Plane-wave PAW DFT in our DFT code. rev-vdW-DF2 made the structures and vibrations, from starts that learned potentials proposed, and r²SCAN+rVV10, optB88-vdW and RPBE are single points on those structures. optB88-vdW is close kin to rev-vdW-DF2, so their agreement shows little, and RPBE has no dispersion, so it binds large fragments too weakly. A star marks what is adsorbed. Each fragment is alone in its cell on a clean face, where a film that grows is crowded and rough. Energies are electronic, with no zero-point energy unless they say so. The slab is Cu64, with its lowest 32 atoms held, in a cell of 0.90 nm² by 22.5 Å, with a dipole correction. Its k-mesh is 2×2 shifted for structures and 4×4 shifted for energies, which are extrapolated from a Gaussian smearing of 0.2 eV. Each energy had a search for lower electronic states. rev-vdW-DF2's also tested for a magnet, and the other methods have spin only where it found one. Wavenumbers are with the slab held still, so by the reduced mass the stretch of a bond to one of its atoms is too low, by up to about half where that atom is much the lighter. Reactants and products are each at their lowest found, and apart, from runs that aren't among those timed here. Atoms count as bonded within 1.22 times the sum of their covalent radii plus 0.1 Å, and hollows of different stacking aren't told apart.", "search": "The learned potential PET-MAD began 18 scans and 40 guesses with the bonds half made, and refined the lowest, which it also tried at 24 other places. Another learned potential climbed from 32 copies of the lowest tops. DFT tried 4 of the lowest paths, and a lower one may exist. Moves between sites and conformers are taken to be faster than the step. One calculator jumped between all these structures, which is the likely cause of any warning on its trajectory's energy.", "known_errors": ["Against 15 barriers of small molecules on Ru, Rh, Ir and NiAl, derived from measurements (three are those of functionals that match molecular beams, one of them RPBE), the mean absolute error was 0.41 eV (46% of the mean size) in rev-vdW-DF2, 0.50 (55%) in r²SCAN+rVV10, 0.35 (39%) in optB88-vdW and 0.16 (18%) in RPBE. On average rev-vdW-DF2 put the 7 from the gas 0.56 eV (77%) too low, the 5 splittings on the surface 0.29 eV (31%) too low and the 3 recombinations 0.28 eV (22%) too high. In rev-vdW-DF2, 29 differences between them of over 0.2 eV (0.87 on average) were 58% off, and 86% had the right sign. So rev-vdW-DF2 missed our pass mark (0.2 eV and 25%, with differences under 50% off and 85% right in sign). RPBE met it. Trends between faces are barely tested. No measured case had a halogen, a precursor or a large ligand, or was on Mo or a silicide.", "A random 162 steps were searched again on PET-MAD alone, about three times as hard and from another seed. In rev-vdW-DF2 its top was over 0.1 eV lower (about 14% of a typical barrier) in 24, and that much higher in 11. Only 10 of the lower ones were converged saddles that lead to the products, and those were at most 0.5 eV lower.", "As a test of the program alone, VASP made r²SCAN+rVV10 single points on the same structures for 1099 steps of smaller fragments without spin. Its barriers differed from our DFT code's by a mean 0.004 eV (0.6% of their mean size), and by at most 0.03."], "outcome": "The top is a saddle that was converged on DFT's forces, with a negative curvature along its mode. DFT relaxations from its two sides gave the structures before and after it. Those could stop at 0.05 eV/Å, so either may be a shelf and no true minimum.", "top_above_the_reactants_eV": {"rev-vdW-DF2": 1.59, "r²SCAN+rVV10": 1.46, "optB88-vdW": 1.62, "RPBE": 1.87, "range": "0.41 eV, 25% of their mean size (0.16 eV without RPBE)"}, "reaction_energy_eV": {"rev-vdW-DF2": 1.05, "r²SCAN+rVV10": 0.77, "optB88-vdW": 1.08, "RPBE": 1.37, "range": "0.60 eV, 56% of their mean size (0.31 eV without RPBE)", "signs": "agree"}, "rates": {"about": "By transition-state theory, at kT/h over the highest in free energy of the top and the two sides, with no tunnelling, diffusion or count of equivalent paths. Where two fragments meet, a constant is per site, and is to be multiplied by both coverages. The adsorbate's atoms vibrate harmonically on a rigid slab, with imaginary modes and those under 50 cm⁻¹ raised to that, which understates the entropy of what is loosely bound.", "°C": [200, 300, 400], "forward": {"rev-vdW-DF2_zero_point_change_to_the_top_eV": -0.03, "rev-vdW-DF2_prefactor_over_the_top_at_300_°C_per_s": "3.0e+12", "log10_rate_constant_per_s": {"rev-vdW-DF2": [-4.2, -1.3, 0.8], "r²SCAN+rVV10": [-2.8, -0.1, 1.8], "optB88-vdW": [-4.5, -1.5, 0.6], "RPBE": [-7.2, -3.8, -1.3], "range": [4.4, 3.7, 3.1], "range_without_RPBE": [1.7, 1.4, 1.2]}}, "backward": {"rev-vdW-DF2_zero_point_change_to_the_top_eV": -0.02, "rev-vdW-DF2_prefactor_over_the_top_at_300_°C_per_s": "6.0e+12", "log10_rate_constant_per_s": {"rev-vdW-DF2": [7.1, 8.1, 8.9], "r²SCAN+rVV10": [5.6, 6.8, 7.7], "optB88-vdW": [7.2, 8.2, 8.9], "RPBE": [7.5, 8.5, 9.1], "range": [1.9, 1.7, 1.4], "range_without_RPBE": [1.6, 1.4, 1.2]}}}, "in_rev-vdW-DF2": {"apart": {"BCl*": "B to 3 Cu", "B*": "B to 4 Cu", "Cl*": "Cl to 3 Cu"}, "along_the_path": {"before": {"eV_against_the_top_on_the_structures_mesh": -1.54, "parting_B1–Cl2_Å": 1.73, "bonded": "B to 3 Cu"}, "top": {"eV_against_the_top_on_the_structures_mesh": 0.0, "parting_B1–Cl2_Å": 2.51, "bonded": "B to 4 Cu; Cl to 2 Cu"}, "after": {"eV_against_the_top_on_the_structures_mesh": -0.46, "parting_B1–Cl2_Å": 3.67, "bonded": "B to 4 Cu; Cl to 3 Cu"}}, "at_the_top": {"bonds_to_the_slab_Å": {"B1–Cu(s)": [1.89, 1.9, 2.2, 2.23], "Cl2–Cu(s)": [2.41, 2.46]}, "bader_charge_e": -0.45, "bader_charges_e": {"B1": 0.02, "Cl2": -0.47}, "work_function_eV": {"clean": 5.02, "with_it": 5.26}, "d_band_centre_of_the_bonded_atoms_when_clean_eV": -2.44, "largest_move_of_a_slab_atom_Å": 0.35, "wavenumbers_cm-1": "145i 69 143 205 407 590", "structure_Å": "B1 0.00 0.00 1.01; Cl2 2.24 0.07 2.14; Cu(s) -0.82 -1.38 0.02; Cu(s) -1.79 0.97 0.16; Cu(s) 1.71 -1.12 0.12; Cu(s) 0.64 1.38 -0.13; Cu(s) 3.16 1.09 0.10"}}, "run_times": ["a search for a fragment's poses with the learned potential PET-MAD (66 atoms): 125 s on 16 vCPUs (Intel Xeon).", "a search for a step's saddles with the learned potential PET-MAD (66 atoms): 352 s on 16 vCPUs (Intel Xeon).", "rev-vdW-DF2 search for a saddle and its ends in our DFT code, with the learned potential PET-MAD choosing the steps, 2 runs (66 atoms): 462 to 751 s each on 16 vCPUs (AMD EPYC, Intel Xeon).", "rev-vdW-DF2 relaxation of a slab in our DFT code (64 atoms): 33 s on 16 vCPUs (AMD EPYC).", "rev-vdW-DF2 single point on a slab in our DFT code, with a search for lower electronic states, 3 runs (64 to 66 atoms): 61 to 339 s each on 16 vCPUs (AMD EPYC, Intel Xeon).", "r²SCAN+rVV10 single point on a slab in our DFT code, with a search for lower electronic states, 2 runs (64 to 66 atoms): 156 to 522 s each on 16 vCPUs (AMD EPYC, Intel Xeon).", "optB88-vdW single point on a slab in our DFT code, with a search for lower electronic states, 2 runs (64 to 66 atoms): 51 to 53 s each on 16 vCPUs (AMD EPYC).", "RPBE single point on a slab in our DFT code, with a search for lower electronic states, 2 runs (64 to 66 atoms): 42 to 56 s each on 16 vCPUs (AMD EPYC, Intel Xeon).", "searches for saddles and their ends with a learned potential, and not DFT (66 atoms): 18 s on one shared H100.", "rev-vdW-DF2 force constants of an adsorbate by finite differences in our DFT code (66 atoms): 132 s on 16 vCPUs (AMD EPYC)."]}